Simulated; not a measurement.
{"formula": "KNdPdO3", "space_group": "C2/m", "property": "electronic permittivity and Born charges", "method": {"name": "HSE06 perturbation theory, with the ions held, on the structure from r²SCAN", "program": "our DFT code", "known_error": "In our tests of HSE06 on 19 crystals without moments, the electronic permittivity was typically 2% from the measured one, and at worst 35% too low, but no tested crystal had 4f in the core."}, "notes": ["The indices and the reflectance, at normal incidence, hold well below the gap and above the vibrations, and the polarisability is by Clausius and Mossotti's relation. A single permittivity is a mean over directions, and the single index and the reflectance follow from the mean electronic permittivity. The principal indices are listed lowest first, and the birefringence is their spread.", "Tensors have x along a and y in the plane of a and b, and a Born tensor is that of the atom at its site's listed position, with a row for each direction of the field. An element's sites are numbered in the structure's order.", "The structure's stability wasn't tested in HSE06.", "The remaining notes are on the crystal's structure and ground state.", "Nd is calculated as trivalent, with its 4f electrons held in the core, so their moment and levels are left out. Its PAW file is pslibrary's, regenerated with an added f projector that was set by agreement with VASP."], "caution": "Some of these results are doubtful; see the notes after them.", "values": {"electronic_permittivity": 4.37, "refractive_index": 2.09, "principal_refractive_indices": [1.887, 2.155, 2.215], "birefringence": 0.328, "reflectance_below_the_gap": 0.125, "electronic_polarisability_Å3_per_formula_unit": 11.8, "electronic_permittivity_tensor": [[4.63, 0, 0.14], [0, 4.91, 0], [0.14, 0, 3.58]], "born_charges_e": [{"site": "K", "mean": 1.28, "tensor": [[1.2, 0, 0.07], [0, 1.1, 0], [0.01, 0, 1.55]]}, {"site": "Nd", "mean": 3.85, "tensor": [[4.6, 0, -0.22], [0, 4.07, 0], [0.07, 0, 2.9]]}, {"site": "Pd", "mean": 1.51, "tensor": [[2.09, 0, 0.66], [0, 2.68, 0], [0.56, 0, -0.26]]}, {"site": "O1", "mean": -2.2, "tensor": [[-1.54, 0, -0.09], [0, -3.94, 0], [-0.09, 0, -1.11]]}, {"site": "O2", "mean": -2.34, "tensor": [[-3.77, 0, -0.33], [0, -1.84, 0], [-0.36, 0, -1.42]]}, {"site": "O3", "mean": -2.1, "tensor": [[-2.59, 0, -0.08], [0, -2.06, 0], [-0.2, 0, -1.66]]}]}, "structure": {"cell": {"a": 13.262, "b": 3.95, "c": 7.407, "beta": 105.07}, "sites": [["K", "4i", 0.1428, 0, 0.0648], ["Nd", "4i", 0.1495, 0, 0.5794], ["Pd", "4i", 0.4937, 0, 0.7268], ["O", "4i", 0.0063, 0, 0.3051], ["O", "4i", 0.3322, 0, 0.6346], ["O", "4i", 0.348, 0, 0.2188]], "relaxed_in": "r²SCAN", "starting_structure": "a measured one from the Crystallography Open Database"}, "ground_state": {"method": "r²SCAN", "program": "our DFT code", "energy_above_hull_meV_per_atom": 0, "magnetic_order_without_4f_moments": "none"}, "notes_on_the_results": {"notes": ["Where the gap without exact exchange is narrow or closed, as it is here, HSE06's electronic permittivity can be far off.", "The remaining notes are on the crystal's structure and ground state.", "In our tests on compounds of Rh, Ir, Pd, Pt or Au with oxygen or a halogen, so narrow a gap in r²SCAN was typically 45 to 65% narrower than HSE06's, which may itself be too wide."]}, "run_times": {"this_property": ["Our DFT code, HSE06 single point (12 atoms, 60 k-points): 1.9 min on 16 vCPUs (AMD EPYC).", "Our DFT code, HSE06 DFPT permittivity and Born charges with their ground state (12 atoms, 60 k-points): 6.6 min on 32 vCPUs (AMD EPYC).", "Together these used 4.0 vCPU-hours."]}}